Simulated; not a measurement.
{"material": "amorphous Ge₂₂Sb₂₂Te₅₆", "family": "selector and phase-change alloys", "design": {"base": "Te", "second": "Ge", "second_percent": 22, "third": "Sb", "third_percent": 22, "fourth": null, "fourth_percent": 0}, "nominal_atomic_percent": {"Ge": 22.0, "Sb": 22.0, "Te": 56.0}, "method": "One cell of this glass, which learned potentials quenched from the melt and DFT then relaxed. One cell's values scatter about the glass's. The melts were cooled under a load, which was chosen to bring six trial glasses near their measured densities. So fast a quench leaves more disorder than a real glass has, and the composition may really crystallise or unmix. VASP then calculated the cells in r²SCAN+rVV10 at one k-point, without spin. A cell counts as relaxed if no force is over 0.15 eV/Å. A learned potential proposes how the ions follow a strain or a field, and directions in which it slides are pinned. That can leave one cell's modulus a fifth too high. The moduli are Voigt's averages, an upper bound. Neighbours are counted within 0.4 Å of the sum of their covalent radii but not across four-membered rings, and their means are over the atoms. The mean bond length averages each kind of bond's median. The formation energy is from the elements' crystals and molecules, whose runs had their own cutoff and k-meshes, with no correction. The electrons' responses are plain r²SCAN's. The spectrum is of independent electrons on a finer mesh, with the empty bands raised by HSE06's shift. Tauc's line is fitted where α is 100,000 to 400,000 per cm. The index is at 1550 nm, from that spectrum alone. The index leaves out the defects' absorption, below the Tauc gap or under 0.25 eV in r²SCAN. A nearly gapless cell's index can be a fifth from the others'.", "check_against_measurements": {"summary": "Against measurements on chalcogenide films and glasses, this method's mean error, and its root-mean-square error in a change, were: density 3% low and 4% (32 cases, and 1 with no value); Young's modulus 14% low and 20% (32 cases); index 7% high and 11% (18 cases); dielectric constant κ 4% high and 24% (8 cases, and 2 with no value); Tauc gap 22% low and 29% (27 cases). Over amorphous materials of all sorts, they were 1% high and 2% for 50 bond lengths, and 1% high and 13% for 53 coordination numbers. Between like materials the Tauc gap did no better than predicting no change. There were too few cases to judge dielectric constant κ. No formation energy or thermal conductivity was compared.", "properties": {"density": {"bar": "met", "least_change_taken_as_resolved": "10%"}, "Young's modulus": {"bar": "missed, with an error in a change of 20%, against a bar of 13% and 44% for predicting no change", "least_change_taken_as_resolved": "22%"}, "refractive index": {"bar": "missed, with an error in a change of 11%, against a bar of 3.5% and 22% for predicting no change", "least_change_taken_as_resolved": "13%"}, "mean bond length": {"bar": "missed, with an error in a change of 2.7% among films, against a bar of 2% and 22% for predicting no change", "least_change_taken_as_resolved": "4%"}, "mean coordination number": {"bar": "missed, with an error in a change of 13% (15% among films), against a bar of 10% and 69% for predicting no change", "least_change_taken_as_resolved": "17%"}}, "failed": {"Tauc gap, between like materials": "an error in a change of 29%, against a bar of 9% and 24% for predicting no change"}}, "atoms_in_the_cell": {"Ge": 22, "Sb": 22, "Te": 56}, "density_g_per_cm3": 5.741, "youngs_modulus_gpa": 23.679, "mean_coordination": 2.84, "mean_bond_length_angstrom": 2.835, "formation_energy_ev_per_atom": 0.041, "static_dielectric_constant": 43.46, "refractive_index": 5.088, "tauc_gap_ev": 0.658, "bulk_modulus_gpa": 22.487, "shear_modulus_gpa": 8.939, "electronic_dielectric_constant": 19.958, "hse06_gap_between_levels_at_gamma_ev": 0.729, "failures": [], "structure_from_the_learned_potential": {"cubic_cell_side_angstrom": 14.769, "positions_angstrom": {"Ge": [[9.754, 1.872, 10.253], [0.807, 12.784, 8.597], [10.02, 1.051, 2.802], [11.782, 7.037, 3.377], [3.824, 8.003, 3.435], [1.944, 13.843, 14.72], [6.762, 13.248, 14.036], [12.647, 8.521, 8.927], [14.01, 1.405, 1.837], [8.715, 6.216, 0.004], [1.411, 2.878, 4.535], [3.545, 6.39, 6.574], [2.213, 9.151, 9.591], [3.038, 5.764, 11.381], [10.403, 4.861, 7.357], [7.774, 11.723, 6.67], [7.306, 7.09, 5.465], [12.978, 3.584, 2.474], [11.248, 2.912, 4.096], [8.524, 14.383, 10.975], [2.468, 7.531, 13.17], [14.638, 2.003, 12.902]], "Sb": [[2.117, 10.4, 1.086], [9.469, 9.986, 11.343], [4.658, 5.612, 0.857], [0.513, 11.074, 12.665], [1.518, 1.684, 9.272], [7.08, 2.489, 13.26], [6.4, 4.428, 9.069], [12.276, 4.68, 10.815], [11.64, 10.398, 5.42], [2.777, 14.261, 5.926], [8.536, 6.259, 9.994], [11.765, 4.088, 0.136], [2.27, 10.574, 5.79], [7.164, 3.893, 3.211], [10.311, 10.105, 1.626], [12.309, 13.056, 8.922], [14.362, 13.869, 3.326], [6.07, 14.127, 3.05], [6.546, 7.852, 11.5], [14.174, 5.545, 6.525], [11.085, 12.888, 1.303], [4.055, 13.36, 11.291]], "Te": [[3.581, 5.448, 3.563], [8.066, 8.726, 13.759], [5.108, 8.775, 5.576], [7.301, 6.754, 2.258], [7.892, 14.004, 8.104], [9.024, 10.113, 4.148], [8.68, 2.86, 7.998], [9.707, 4.967, 4.678], [7.944, 0.999, 4.479], [4.497, 14.685, 13.845], [1.267, 14.323, 11.349], [10.469, 14.671, 7.436], [14.198, 5.71, 3.279], [5.494, 5.426, 12.568], [0.147, 0.794, 5.864], [12.481, 1.875, 10.195], [11.617, 13.47, 4.076], [11.235, 7.742, 11.146], [1.88, 4.017, 6.967], [8.365, 8.277, 7.813], [8.703, 0.216, 13.868], [2.63, 3.087, 11.492], [4.603, 8.963, 1.147], [3.686, 1.429, 4.105], [12.411, 1.102, 14.53], [5.475, 12.515, 5.277], [12.451, 3.131, 6.582], [1.255, 8.276, 7.133], [14.702, 8.352, 13.098], [3.936, 0.763, 8.17], [12.835, 9.577, 2.883], [4.282, 6.794, 9.226], [11.461, 11.251, 12.919], [1.344, 8.935, 3.456], [14.559, 10.652, 9.951], [7.316, 12.0, 1.479], [11.874, 13.753, 11.659], [5.963, 4.811, 6.301], [3.291, 11.477, 8.572], [2.834, 12.839, 2.345], [11.707, 7.649, 6.425], [9.074, 3.224, 1.24], [1.924, 5.536, 0.032], [14.517, 11.775, 6.129], [5.148, 2.837, 1.289], [14.006, 4.737, 13.116], [11.255, 6.96, 0.575], [6.443, 10.199, 8.521], [6.825, 11.876, 11.846], [9.311, 3.894, 12.009], [10.665, 10.825, 8.564], [1.476, 1.761, 0.473], [13.858, 12.46, 0.72], [6.335, 1.277, 10.778], [3.349, 10.839, 12.531], [14.378, 6.068, 9.432]]}}, "structure_relaxed_by_dft": {"cubic_cell_side_angstrom": 14.894, "positions_angstrom": {"Ge": [[10.027, 2.006, 10.498], [1.135, 12.972, 8.58], [10.042, 1.063, 2.842], [11.818, 7.048, 3.446], [3.971, 7.853, 3.568], [1.916, 13.915, 14.672], [6.752, 13.456, 14.072], [12.719, 8.684, 9.063], [14.141, 1.357, 1.842], [8.822, 6.322, 0.031], [1.195, 2.779, 4.61], [3.589, 6.368, 6.798], [2.21, 9.138, 9.611], [3.03, 5.951, 11.343], [10.537, 4.99, 7.397], [7.686, 11.855, 6.647], [7.143, 6.747, 5.759], [13.032, 3.548, 2.482], [11.26, 2.946, 4.147], [8.558, 14.784, 11.109], [2.37, 7.734, 13.186], [14.724, 1.954, 13.033]], "Sb": [[2.349, 10.236, 0.995], [9.537, 10.141, 11.496], [4.636, 5.721, 0.818], [0.511, 11.226, 12.592], [1.555, 1.875, 9.274], [7.328, 2.917, 13.703], [6.816, 4.156, 9.408], [12.594, 4.725, 10.815], [11.7, 10.554, 5.503], [2.632, 14.394, 6.037], [8.81, 6.386, 10.19], [11.9, 4.118, 0.095], [2.178, 10.516, 5.706], [7.04, 3.931, 3.178], [10.415, 10.182, 1.723], [12.415, 13.118, 9.004], [14.519, 13.932, 3.371], [6.04, 14.253, 3.123], [6.697, 7.923, 11.676], [14.243, 5.597, 6.573], [11.206, 12.946, 1.314], [4.013, 13.379, 11.178]], "Te": [[3.762, 5.26, 3.628], [8.146, 8.847, 13.952], [5.15, 8.688, 5.774], [7.467, 6.771, 2.357], [7.882, 14.055, 8.209], [9.069, 10.474, 4.188], [8.955, 2.8, 8.144], [9.699, 5.018, 4.772], [7.952, 0.959, 4.522], [4.467, 14.812, 13.709], [1.272, 14.404, 11.146], [10.485, 14.694, 7.536], [14.236, 5.67, 3.408], [5.462, 5.547, 12.679], [14.878, 0.757, 6.051], [12.721, 1.891, 10.237], [11.723, 13.6, 4.061], [11.17, 7.721, 11.246], [1.821, 4.035, 7.005], [8.426, 8.237, 7.724], [8.687, 0.39, 13.975], [2.653, 3.27, 11.493], [4.942, 8.972, 1.4], [3.392, 1.298, 3.997], [12.599, 1.061, 14.6], [5.369, 12.566, 5.284], [12.496, 3.173, 6.607], [1.241, 8.261, 7.139], [14.713, 8.509, 12.987], [3.958, 0.819, 8.193], [12.877, 9.62, 3.051], [4.385, 7.186, 9.324], [11.633, 11.371, 12.996], [1.481, 8.756, 3.338], [14.723, 10.959, 9.847], [7.317, 12.247, 1.42], [11.835, 13.839, 11.725], [5.823, 4.444, 6.743], [3.406, 11.381, 8.506], [2.811, 12.795, 2.119], [11.83, 7.741, 6.614], [9.171, 3.375, 1.371], [1.875, 5.935, 0.174], [14.619, 11.807, 6.014], [5.19, 2.816, 1.054], [14.193, 4.743, 13.22], [11.429, 6.974, 0.639], [6.575, 10.175, 8.558], [6.933, 12.092, 11.865], [9.67, 4.157, 12.129], [10.719, 10.892, 8.776], [1.494, 1.723, 0.453], [13.977, 12.488, 0.861], [6.325, 1.716, 11.093], [3.384, 10.916, 12.511], [14.614, 6.259, 9.532]]}}, "run_times": ["melt and quench on a learned NEP in LAMMPS, and an anneal on PET-MAD-S 1.6, 6 runs (100 atoms): 814 to 1,649 s each on 4 vCPUs (AMD EPYC).", "r²SCAN+rVV10 relaxation in VASP, 5 runs (100 atoms): 1,026 to 3,129 s each on 16 vCPUs (AMD EPYC).", "r²SCAN response to a field in VASP, with no result: 98 s on 16 vCPUs (AMD EPYC).", "r²SCAN+rVV10 elastic constants in VASP, 5 runs (100 atoms): 1,234 to 1,702 s each on 16 vCPUs (AMD EPYC).", "HSE06 levels in VASP, 4 runs (100 atoms): 153 to 264 s each on 16 vCPUs (AMD EPYC, Intel Xeon).", "r²SCAN optical spectrum in VASP, 4 runs (100 atoms): 713 to 959 s each on 16 vCPUs (AMD EPYC).", "r²SCAN response to a field in VASP, 3 runs (100 atoms): 1,743 to 3,143 s each on 16 vCPUs (AMD EPYC, Intel Xeon).", "r²SCAN+rVV10 force constants in VASP, 3 runs (100 atoms): 666 to 1,104 s each on 16 vCPUs (AMD EPYC)."]}